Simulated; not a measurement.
{"formula": "Mg2FeWO6", "space_group": "P2_1/c", "property": "band gap", "method": {"name": "HSE06, without phonons or spin–orbit coupling, but for the values that name the coupling", "program": "dft", "known_error": "In our tests on 44 magnetic insulators of 3d metals, HSE06 missed the measured gap, mostly an edge of absorption, by 0.7 eV on average, and was usually too wide."}, "notes": ["Those differ slightly, which adds to the error of any difference between the runs, and can by itself fail a check.", "Whether the gap is direct is judged in the zone of the magnetic cell, which is twice as large as the crystal's primitive cell and folds its bands.", "That is with the moments along c, and is only an estimate, since a magnet's band edges may be other states in the two methods.", "The remaining notes are on the crystal's structure and ground state.", "r²SCAN+U can choose the wrong magnetic order, or give one to a crystal that really has none."], "caution": "The crystal's structure or ground state is in some doubt; see the notes after the results.", "structure": {"cell": {"a": 5.136, "b": 5.269, "c": 9.315, "beta": 123.26}, "sites": [["Mg", "4e", 0.2281, 0.0417, 0.7265], ["Fe", "2a", 0, 0, 0], ["W", "2d", 0.5, 0, 0.5], ["O", "4e", 0.147, 0.0982, 0.2771], ["O", "4e", 0.2257, 0.6765, 0.0444], ["O", "4e", 0.438, 0.2051, 0.0984]], "relaxed_in": "r²SCAN+U (U = 2.5 eV on Fe and 3 eV on W)", "starting_structure": "a calculated one from the Materials Project"}, "values": {"band_gap_eV": 2.34, "gap_type": "direct", "least_direct_gap_eV": 2.34, "band_gap_with_spin_orbit_eV": 2.27, "sizes_of_the_largest_moments_within_atomic_spheres_μB": {"Fe": 3.37}}, "ground_state": {"method": "r²SCAN+U", "program": "dft", "energy_above_hull_meV_per_atom": 67, "band_gap_eV": 1.98, "band_gap_with_spin_orbit_eV": 1.91, "magnetic_order": "antiferromagnetic"}, "notes_on_the_results": {"notes": ["The gap with spin–orbit coupling is HSE06's, less the 0.07 eV that the coupling takes from the gap in r²SCAN+U on this structure.", "The remaining notes are on the crystal's structure and ground state.", "Another structure of this formula, one from the Materials Project in space group P1, lies 37 meV per atom below the crystal.", "The lowest calculated mixture of competing phases rests on the fitted energy of Fe, with which that metal's compounds are usually off by 0.1 eV for each of its atoms, and seldom by over 0.3. Alloys and other metal-rich compounds of Fe are left out in r²SCAN+U, and one of them might lower the mixture."]}, "run_times": {"this_property": ["HSE06 single point (40 atoms, 16 k-points, spin-polarised): 2.1 min on 16 vCPUs (AMD EPYC).", "PBEsol+U single point, 2 runs (40 atoms, 9 k-points, spin-polarised): 15 to 17 s each on 4 vCPUs (AMD EPYC).", "PBEsol+U search for the lowest filling of the orbitals (40 atoms, 9 k-points, spin-polarised, light settings): 97 s on 4 vCPUs (AMD EPYC).", "HSE06 single point (40 atoms, 16 k-points, spin-polarised): 14 min on 16 vCPUs (AMD EPYC).", "Together these used 4.3 vCPU-hours."]}}